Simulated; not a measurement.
{"formula": "Np2O2Br5", "space_group": "C2/m", "property": "magnetic ground state among collinear orders", "method": {"name": "r²SCAN+U (U = 1 eV on Np)", "program": "dft", "known_error": "Our tests don't give its error for the magnetic order of a compound of Np or Pu, and it can choose the wrong order, or give one to a crystal that really has none."}, "notes": ["The moments are spins alone, and a site's is that within a sphere whose radius is about 0.4 of its atom's shortest bond.", "A label such as Br1 counts that element's sites, in the structure's order.", "The values with spin–orbit coupling rest on a further run, with no atom moved and the spins started along c. All the others leave it out. A small change in an actinide's spin doesn't show that the coupling matters little.", "The polarisation is averaged over about 0.1 eV.", "The moments on neptunium are the spins alone, without the orbital moment, which opposes the spin and is usually as large or larger. The real moments on neptunium, and their order, may be quite different, or they may vanish."], "caution": "Some of these results are doubtful; see the notes after them.", "values": {"magnetic_order": "ferromagnetic", "kind_of_order_is_decided_in_this_method": false, "net_moment_μB_per_formula_unit": 5.0, "magnetisation_T": 0.22, "site_moments_μB": {"Np": 2.22, "O": -0.15, "Br1": -0.05, "Br2": -0.06}, "spin_polarisation_at_fermi_level_percent": 100, "whole_band_gap_of_the_insulating_spin_eV": 2.06, "with_spin_orbit": {"sizes_of_spin_moments_μB": {"Np": 2.09}, "net_spin_moment_μB_per_formula_unit": 4.78}, "without_it_on_the_same_k_points": {"sizes_of_spin_moments_μB": {"Np": 2.22}, "net_spin_moment_μB_per_formula_unit": 5.0}, "list_of_orders": [{"order": "parallel spins", "energy_meV_per_magnetic_atom": 0}, {"order": "spins opposed in none of the Np–Np pairs at 4.09 Å, none at 4.71 Å and all at 5.86 Å", "energy_meV_per_magnetic_atom": 2.1}, {"order": "spins opposed in none of the Np–Np pairs at 4.09 Å, half at 4.71 Å and none at 5.86 Å", "energy_meV_per_magnetic_atom": 6.4}, {"order": "spins opposed in none of the Np–Np pairs at 4.09 Å, all at 4.71 Å and none at 5.86 Å", "energy_meV_per_magnetic_atom": 6.5}, {"order": "spins opposed in all of the Np–Np pairs at 4.09 Å, none at 4.71 Å and all at 5.86 Å", "energy_meV_per_magnetic_atom": 89}]}, "structure": {"cell": {"a": 14.712, "b": 8.935, "c": 4.094, "beta": 92.78}, "sites": [["Np", "4i", 0.1988, 0, 0.9887], ["O", "4i", 0.1992, 0, 0.4906], ["Br", "2a", 0, 0, 0], ["Br", "8j", 0.1397, 0.3117, 0.9702]], "relaxed_in": "r²SCAN+U (U = 1 eV on Np)", "starting_structure": "a calculated one, made by putting other elements into a structure from the Materials Project or the Crystallography Open Database and relaxing it with the learned potential PET-OMat"}, "ground_state": {"method": "r²SCAN+U", "program": "dft", "energy_above_hull_meV_per_atom": 60}, "notes_on_the_results": {"notes": ["By their coarse meshes of k-points, the list's energies can be several meV off.", "The crystal's relaxation began in space group Cmmm with 9 atoms in the primitive cell, and didn't keep that symmetry.", "The magnetic order is undecided, since the lowest states are too close to rank with confidence. One of them has opposed spins and no net moment, and the values are for another. The pairs that O or Br bridges at over 140° are Np–O–Np at 4.09 Å (180°); and Np–Br–Np at 5.86 Å (180°).", "This is the lowest state found from 14 collinear starts. The list's distances and energies, per Np, are from rougher runs with fewer k-points, on the structure relaxed from parallel spins. With the full k-points, and relaxed only where that promised a gain, the best other state lies 1.0 meV per Np higher. The list leaves out further states, from +6.7 up.", "The electrons with a U may settle in several states, and this is the lowest that a search found in this cell. The orbitals with a U have less symmetry than the starting structure, and the atoms were free to follow. An order of f orbitals can distort a crystal far more here than it really does.", "It is a half-metal, with its gap in the minority spin.", "The crystal comes out as a metal with its U, which suits insulators: a U favours moments, and an order of charges or orbitals that would open a gap can be missed."]}}